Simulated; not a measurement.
{"property": "capture of carriers at a defect's level", "host": "monoclinic HfO₂", "formula": "HfO2", "space_group": "P2_1/c", "defect": "Sr on a site of Hf next to a vacancy of O", "symbol": "Sr_Hf–v_O", "level": "(0/-1)", "lies_on": "site 2 of O's 2 kinds (3 Hf at a mean 2.08 Å in the crystal)", "series": ["Capture at the levels of Sr_Hf–v_O in monoclinic HfO₂", "Capture at the (0/-1) level of Sr_Hf in monoclinic HfO₂, alone and with a neighbouring defect", "Capture at the (0/-1) level of v_O in monoclinic HfO₂, alone and with a neighbouring defect"], "method": "Every value is calculated by DFT, and not measured, in our plane-wave PAW DFT code. Each is under its method's name: the screened hybrid HSE06; DD-r²SCAN, which is r²SCAN with a share of 1/ε∞ = 0.22 of unscreened exact exchange; the middle-range hybrid HISS; or plain r²SCAN, whose gap is too narrow. The cell has 144 sites, on r²SCAN's lattice, with one mean-value k-point and smooth cutoffs centred on 510 eV (HSE06 and HISS) and 540 eV (DD-r²SCAN and r²SCAN). Each charge's start came from a search of many sites, shapes and spins in r²SCAN and HSE06, on an earlier build. HSE06 relaxed those starts. To find two states that a downhill path joins, one charge's structure is then given the other charge and relaxed. Each method relaxed both states at those spins, and followed each along the line through the minima, with closed shells kept unpolarised. Lower electronic states were searched for at both minima's structures, and not at the other points. The points take a looser SCF tolerance than the default, which moved a test's energy by under 0.2 meV. Where the carrier leaves its orbital on the defect, the difference of the two curves is extended as a straight line. Levels have Kumagai and Oba's correction (Phys. Rev. B 89, 195205), and count from that method's own band edges. The ions beyond the cell are added, as a second vibration that a point charge displaces, to the relaxation energies, Huang–Rhys factors, light, barriers and cross-sections. Cross-sections follow Alkauskas, Yan and Van de Walle (Phys. Rev. B 90, 075202), on each method's anharmonic curves. All take HSE06's electron–phonon coupling with the bands within 26 meV of the edge, uncorrected for the cell's charge, and a point charge's Sommerfeld factor at HSE06's harmonic mean mass. That analysis is by our own code. There is no spin–orbit coupling, dispersion term, vibrational entropy or narrowing of the gap by vibrations.", "lab_check": {"result": "This kind missed most of the marks that were set before it was compared with measurements. Only its levels passed. The figures are HSE06's, mostly for Si, Ge and GaN, and no gate oxide or silicon nitride was checked.", "levels": "Passed in HSE06 and DD-r²SCAN, and missed in the other two. 55 of 57 were found, and missed by 0.13 eV on average (10% of the gap), and by up to 0.67. DD-r²SCAN's missed by 0.13, HISS's by 0.18 and r²SCAN's by 0.28. Differences within a host missed by 0.14 eV, which is 90% of their mean size, though those over 0.2 eV had the right sign in 93% of pairs. The only three in oxides (Ga₂O₃ and ZnO) were all about 0.4 eV too shallow (34 to 71% of their depth). HSE06's gaps of GaN and AlN are 8% too narrow, and the other hybrids' 5 to 16% too wide. Oxides' gaps may be further off.", "relaxation_energies": "Missed. 20 were too large by 0.17 eV on average (53% of the measured mean), as an offset and not a factor, and the other hybrids' were larger still. In GaN about 0.07 eV of that comes from how the measured ones are defined. Changes within a host were good to 28%, and those over 0.1 eV had the right sign in 96% of pairs. Ten phonon energies were 37% too low, largely as they leave out the ions beyond the cell.", "light": "Missed. All 16 energies were too low, by 0.45 eV on average (17%; DD-r²SCAN's missed by 12% and HISS's by 11%) and by up to 1.3 in ZnO, though changes over 0.2 eV within a host all had the right sign. Ten widths in GaN were within 11% on average, but their order was unreliable.", "cross_sections": "Missed badly. 30 of 44 got a value. The 16 that release under three times their relaxation energy were off by a median factor of 10, and by up to 10⁵. The other 14 were off by a median factor of about 6,000, and by up to 10¹⁰ or more, nearly all too low, as were all 7 at attractive centres.", "barriers": "Missed. The cross-sections' own had a value for only 11, which missed by 0.02 eV on average, or as much as their size. Of the 16 classical barriers on the curves, 8 were under 0.1 eV, and the rest were 0.12 to 2.3 eV. So a high barrier or a small cross-section here doesn't show that the real capture is slow."}, "known_error": "A random sample, of 69 levels of 25 defects, was repeated in HSE06 in a cell about twice as large, at one k-point. In gaps over 2 eV the levels moved by 0.3% of the gap on average, the relaxation energies by 1.5% of their mean and the barriers by 5% of theirs. In narrower gaps those were 1.3%, 7% and 27%, the last mostly in a few cases. Cross-sections typically moved under twofold, but at worst by over 10⁵ (in Ge). By the later, fuller set of those repeats, about one in nine distances between the minima, and one in seven Huang–Rhys factors, moved by 10% or more. Searching 26 crossings in all coordinates changed their barriers by about 20% of their mean, and lowered 5 by over 0.1 eV. In a small cell, VASP's HSE06 repeated 172 sums of the two relaxation energies to 0.3% of their mean in the wider gaps, and to 0.5% in the narrower. In one more it ended in another electronic state, and was 55% higher. A barrier that rests on an extended curve is rough. Searching 61 defects again, with three times the random moves, found a lower state at 7 of their 183 stable charges (4%).", "definitions": "Q is the mass-weighted distance along the straight line from the higher charge's minimum (x = 0) to the lower's (x = 1). A charge's relaxation energy is its energy at the other's structure above its own minimum. Its phonon energy is from the cell's curvature along Q about that minimum, and its Huang–Rhys factor counts the phonons in its relaxation. A barrier on the curves is the least classical energy at which the two states meet, with the carrier at its band's edge. Tunnelling or a crossing off the line can make a real activation energy far lower, and a repulsive centre's field adds to it. Marcus's is (released − λ)²/4λ, for the mean relaxation energy λ, where the two are within twofold. A capture is inverted if it releases more than the final charge's relaxation energy. Light's energies are vertical ones, between the level and that band's edge. They're given where they lie in the gap and both charges keep the carrier on the defect, and don't show that it glows. A width is at half height, for a Gaussian. It takes one vibration along the line for all those in the cell, and so is narrower than they would give wherever soft and stiff ones both take part. A cross-section is for direct capture by many phonons alone, into one final structure, and is the coefficient over √(3kT/m), with the density-of-states mass. It leaves out capture through excited or hydrogen-like states, other vibrations, Auger capture and light, so a real one can be far larger. The carrier is taken to be in its band, though many oxides trap holes by themselves. A host's atom between the sites, with an empty site beside it, has sometimes just swung aside by about 1 Å, with its bonds whole. A small v is a vacancy.", "notes_with_values_in_HSE06_unless_they_name_another_method": ["In this host HSE06 traps a hole with no defect, about 0.11 eV from its band's edge. So a defect binds one only by as much as its level is deeper than that."], "band_gap_eV": {"HSE06": 5.72, "DD-r²SCAN": 6.58, "HISS": 6.58, "r²SCAN": 4.59}, "level_above_valence_band_eV": {"HSE06": 4.37, "DD-r²SCAN": 4.78, "HISS": 5.0, "r²SCAN": 3.55}, "distance_between_the_minima_u½Å": {"HSE06": 3.55, "DD-r²SCAN": 3.58, "HISS": 3.59, "r²SCAN": 3.54}, "longest_move_of_an_atom_Å": {"HSE06": 0.34, "DD-r²SCAN": 0.34, "HISS": 0.34, "r²SCAN": 0.33}, "part_of_each_relaxation_energy_from_ions_beyond_the_cell_eV": 0.28, "states": [{"charge": 0, "net_spin_μB": 0, "structure_in_HSE06": "One Sr lies on a 7-fold site of Hf, with 7 O at 2.26 to 3.11 Å. A 3-fold site of O is empty, 1.82 Å from the Sr.", "relaxation_energy_eV": {"HSE06": 1.32, "DD-r²SCAN": 1.37, "HISS": 1.41, "r²SCAN": 1.25}, "phonon_energy_meV": {"HSE06": 26, "DD-r²SCAN": 26, "HISS": 27, "r²SCAN": 25}, "Huang_Rhys_factor": {"HSE06": 43.0, "DD-r²SCAN": 44.0, "HISS": 45.0, "r²SCAN": 41.0}}, {"charge": -1, "net_spin_μB": 1, "structure_in_HSE06": "One Sr lies on a 7-fold site of Hf, with 6 O at 2.27 to 2.53 Å. A 3-fold site of O is empty, 1.81 Å from the Sr.", "relaxation_energy_eV": {"HSE06": 1.35, "DD-r²SCAN": 1.42, "HISS": 1.46, "r²SCAN": 1.25}, "phonon_energy_meV": {"HSE06": 28, "DD-r²SCAN": 29, "HISS": 29, "r²SCAN": 27}, "Huang_Rhys_factor": {"HSE06": 41.0, "DD-r²SCAN": 43.0, "HISS": 43.0, "r²SCAN": 39.0}}], "electron_capture": {"reaction": "Sr_Hf–v_O(0) + e⁻ → Sr_Hf–v_O(-1)", "centre": "neutral", "energy_released_eV": {"HSE06": 1.35, "DD-r²SCAN": 1.8, "HISS": 1.57, "r²SCAN": 1.03}, "barrier_rests_on_an_extended_curve_in": "DD-r²SCAN and HISS", "barrier_on_the_curves_eV": {"HSE06": 0.0, "DD-r²SCAN": 0.03, "HISS": 0.0, "r²SCAN": 0.01}, "Marcus's_barrier_eV": {"HSE06": 0.0, "DD-r²SCAN": 0.03, "HISS": 0.0, "r²SCAN": 0.01}, "emitted_light_eV": {"DD-r²SCAN": 0.38, "HISS": 0.11}, "absorbed_light_that_frees_the_carrier_eV": {"HSE06": 2.67, "DD-r²SCAN": 3.16, "HISS": 2.98, "r²SCAN": 2.28}, "direct_multiphonon_cross_section_at_300_K_cm²": {"HSE06": 1.3e-14, "DD-r²SCAN": 6e-15, "HISS": 1.2e-14, "r²SCAN": 8.2e-15}, "its_range_among_the_hybrids_in_decades": 0.3, "in_HSE06": {"coupling_eV_per_u½Å": 0.02, "coupling_taken_at": "Sr_Hf–v_O(-1)", "Sommerfeld_factor_at_300_K": 1.0, "coefficient_at_300_K_cm³_per_s": 1.2e-07, "cross_section_cm²": {"150 K": 2.1e-14, "450 K": 8.9e-15}, "its_activation_energy_near_300_K_eV": -0.02}}, "hole_capture": {"reaction": "Sr_Hf–v_O(-1) + h⁺ → Sr_Hf–v_O(0)", "centre": "attractive", "energy_released_eV": {"HSE06": 4.37, "DD-r²SCAN": 4.78, "HISS": 5.0, "r²SCAN": 3.55}, "barrier_on_the_curves_eV": {"DD-r²SCAN": "over 2.5", "HISS": "over 2.5"}, "Marcus's_barrier_eV": {"HSE06": 1.73, "DD-r²SCAN": 2.07, "HISS": 2.22, "r²SCAN": 1.06}, "emitted_light_eV": {"HSE06": 3.05, "DD-r²SCAN": 3.42, "HISS": 3.6, "r²SCAN": 2.3}, "its_width_at_0_K_eV": {"HSE06": 0.52, "DD-r²SCAN": 0.53, "HISS": 0.54, "r²SCAN": 0.51}, "absorbed_light_that_frees_the_carrier_eV": {"HSE06": 5.72, "DD-r²SCAN": 6.2, "HISS": 6.46}, "doubts_on_the_cross_section": "In HSE06 the capture releases over three times its relaxation energy, where one vibration gives far too little, and other routes usually take over. An attractive centre often captures much faster through its hydrogen-like states.", "direct_multiphonon_cross_section_at_300_K_cm²": {"HSE06": "under 1e-24", "DD-r²SCAN": "under 1e-24", "HISS": "under 1e-24", "r²SCAN": "under 1e-24"}, "in_HSE06": {"coupling_eV_per_u½Å": 0.01, "coupling_taken_at": "Sr_Hf–v_O(0)", "Sommerfeld_factor_at_300_K": 15.0}}, "agreement_between_methods": {"the_level_lies": {"in the gap's upper half": "HSE06, DD-r²SCAN, HISS and r²SCAN"}, "the_lower_barrier_on_the_curves_is": {"the electron's": "HSE06, DD-r²SCAN, HISS and r²SCAN"}, "the_electron's_capture_is": {"inverted": "HSE06, DD-r²SCAN and HISS", "not inverted": "r²SCAN"}, "the_hole's_capture_is": {"inverted": "HSE06, DD-r²SCAN, HISS and r²SCAN"}, "range_of_λ_among_the_hybrids_as_percent_of_its_mean": 7}, "atoms_in_HSE06": {"orbital_that_takes_the_carrier": "By Löwdin's projections at x = 0.5 and one k-point, which can make like atoms differ, it has 30% on Hf1 (mostly d), 28% on Hf2 (mostly d) and 15% on Sr1 (mostly s), and 3% on the half of the atoms that is furthest from the defect.", "bonds_and_near_distances_that_change_most_Å_from_0_to_-1": ["Hf2–Hf1 3.835 → 3.554", "Hf4–O1 2.426 → 2.179", "O6–Sr1 3.114 → 3.269", "Hf1–Sr1 3.869 → 3.735", "O11–Hf1 2.022 → 2.153", "Hf2–Sr1 3.385 → 3.305", "Hf2–O12 2.015 → 2.083", "O1–Hf3 2.339 → 2.276", "Hf2–O1 2.112 → 2.168"], "shortest_distances_between_a_vacancy's_neighbours_Å": ["Hf–Sr 3.39 → 3.30 (3.31 in the perfect crystal)", "Hf–Hf 3.83 → 3.55 (3.41 in the perfect crystal)", "Hf–Sr 3.87 → 3.73 (3.91 in the perfect crystal)"], "columns": "atom | place at x = 0, in Å from the defect's middle | move to x = 1, in Å | moments at x = 0 and 1, in μB | Bader charges likewise", "nearest_atoms": ["Sr1 | -0.78 0.44 -0.17 | 0.01 0.00 0.01 | 0.00 0.17 | 1.60 1.53", "O1 | 2.71 -0.87 0.94 | 0.31 -0.06 0.13 | 0.00 0.05 | -1.44 -1.46", "O2 | 0.29 2.30 -0.87 | -0.02 0.03 0.01 | 0.00 0.00 | -1.35 -1.35", "Hf1 | 2.07 -2.13 -0.64 | -0.05 0.12 0.10 | 0.00 0.30 | 2.72 2.42", "O3 | -1.76 -0.99 -1.66 | 0.01 0.00 -0.01 | 0.00 0.00 | -1.39 -1.40", "Hf2 | 1.57 0.32 2.27 | -0.01 -0.08 -0.09 | 0.00 0.26 | 2.71 2.51", "O4 | -0.10 1.28 1.95 | -0.01 0.00 0.03 | 0.00 0.01 | -1.35 -1.36", "O5 | -2.15 -1.06 1.14 | -0.01 0.00 0.00 | 0.00 0.00 | -1.40 -1.40", "O6 | 1.07 -1.08 -2.16 | 0.05 -0.10 -0.12 | 0.00 0.02 | -1.40 -1.39", "O7 | -2.12 1.73 -1.83 | -0.01 0.01 -0.01 | 0.00 0.00 | -1.40 -1.40", "O8 | -2.57 1.79 0.97 | -0.02 0.00 0.00 | 0.00 0.00 | -1.40 -1.40", "O9 | 0.20 -2.91 -0.71 | 0.00 -0.04 -0.03 | 0.00 0.01 | -1.38 -1.39", "O10 | 0.37 -1.31 2.70 | 0.00 -0.03 0.03 | 0.00 0.02 | -1.38 -1.39", "Hf3 | 4.14 0.65 -0.12 | 0.02 0.00 0.01 | 0.00 0.02 | 2.76 2.76", "Hf4 | 3.73 -2.41 2.51 | 0.01 0.01 0.00 | 0.00 0.01 | 2.76 2.76", "O11 | 3.04 -3.51 -1.76 | -0.02 0.02 0.02 | 0.00 0.02 | -1.39 -1.41", "O12 | 2.21 1.71 3.58 | -0.01 -0.02 -0.05 | 0.00 0.01 | -1.39 -1.40"]}, "curves_in_HSE06": {"columns": "x | Q in u½Å | the cell's energy in eV above its own minimum, of Sr_Hf–v_O(0) | of Sr_Hf–v_O(-1). Brackets mark a point that the curve leaves out, as one charge's electrons are changing their state there or before it, and a dash one that wasn't obtained.", "points": ["-1.55 | -5.51 | 2.611 | –", "-1.15 | -4.09 | 1.408 | –", "-0.76 | -2.70 | 0.605 | –", "-0.37 | -1.31 | 0.141 | (1.620)", "0.00 | 0.00 | 0.000 | 1.062", "0.25 | 0.89 | 0.064 | 0.627", "0.50 | 1.77 | 0.257 | 0.288", "0.75 | 2.66 | 0.579 | 0.074", "1.00 | 3.55 | 1.035 | 0.000", "1.35 | 4.77 | 1.889 | 0.150", "1.69 | 5.98 | 3.004 | 0.610", "2.03 | 7.20 | 4.403 | 1.410", "2.38 | 8.46 | 6.147 | 2.608"]}, "host_crystal": {"primitive_cell_Å": ["5.1136 0.0000 -0.0068", "0.0000 5.1816 0.0000", "-0.8647 0.0000 5.2237"], "supercell_matrix": [[-1, 2, -1], [1, 2, 1], [2, -1, -1]], "nearest_image_Å": 12.4, "means_over_directions_in_r²SCAN": {"optical_permittivity": 4.55, "static_permittivity": 17.6, "mean_longitudinal_optical_phonon_meV": 83}, "masses_of_one_band_and_valley_in_HSE06": {"electron": {"density_of_states": 1.6, "harmonic_mean": 1.3}, "hole": {"density_of_states": 3.1, "harmonic_mean": 2.7}}}, "run_times": ["HSE06 relaxation and search for lower electronic states in our DFT code, 3 runs (143 atoms): 28 to 37 s each on one H100.", "HSE06 in our DFT code: both charges' relaxations, the points of both curves, and the searches for lower electronic states (143 atoms): 199 s on one H100.", "HSE06 relaxation of the perfect supercell, and band edges in the primitive cell, in our DFT code (144 atoms): 19 s on one H200.", "HSE06 electron–phonon couplings with the band edges in our DFT code (143 atoms): 165 s on one H100.", "DD-r²SCAN in our DFT code: both charges' relaxations, the points of both curves, and the searches for lower electronic states (143 atoms): 263 s on one H100.", "DD-r²SCAN relaxation of the perfect supercell, and band edges in the primitive cell, in our DFT code (144 atoms): 17 s on one H200.", "HISS in our DFT code: both charges' relaxations, the points of both curves, and the searches for lower electronic states (143 atoms): 271 s on one H100.", "HISS relaxation of the perfect supercell, and band edges in the primitive cell, in our DFT code (144 atoms): 49 s on one H200.", "r²SCAN in our DFT code: both charges' relaxations, the points of both curves, and the searches for lower electronic states (143 atoms): 1,181 s on 32 vCPUs (AMD EPYC 9755).", "r²SCAN relaxation of the perfect supercell, and band edges in the primitive cell, in our DFT code (144 atoms): 20 s on 32 vCPUs (AMD EPYC)."]}